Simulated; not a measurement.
{"material": "monolayer HfSe₂ on W(100)", "family": "contacts to monolayer semiconductors", "design": {"channel": "HfSe2", "contact": "W", "face": "(100)"}, "system": "monolayer HfSe₂ on W(100)", "channel": "HfSe₂", "contact": "W", "contact_structure": "bcc", "contact_face": "(100)", "method": "One unstrained sheet on a slab of the contact, relaxed in r²SCAN+rVV10 by our DFT code, with 0.1 eV of Gaussian smearing, from a structure that the learned potential PET-MAD had chosen and relaxed. The free sheet's HSE06 band edges, with spin–orbit shifts from r²SCAN in VASP, are placed by the electrostatic potential at the sheet's innermost atoms. The values are the cells' weighted mean.", "check_against_measurements": {"summary": "Against published spectra of 18 monolayers on clean conductors (such as those of Bruix et al.), hole barriers were 0.20 eV off (root mean square, and 0.64 at worst), and the change from one channel to another 0.13 eV off, while three monolayer transistors' electron barriers (Xing et al. and Liu et al.) were 0.16 to 0.63 eV under the calculated ones. The change from one contact to another is much less sure: in those spectra it was 0.23 eV off, no better than predicting no change (0.20), and in devices, mostly of thicker flakes that were calculated as one sheet, it was 0.34 eV off against 0.42, a gain that rests on one laboratory's series, with only 5 of 14 large calculated changes measured at half their size or more. One more measured contact gave no result, as its relaxation didn't settle. A later comparison, with one spectrum each of MoSSe, WSSe, PtTe₂, phosphorene, arsenene and PbI₂ (such as that of Sakano et al.), was worse: their hole barriers were 0.38 eV off (0.73 for phosphorene), and a change of channel 0.41 eV, against 0.73 for predicting none. Beyond those, only the dichalcogenides of Mo and W, PtSe₂, InSe and GaSe were compared. The other properties, the metallic compounds and most of the other contacts weren't.", "properties": {"electron barrier": {"bar": "missed, with an error of 0.23 eV in a change of contact in spectra, against 0.20 for predicting no change, though it met the bar in devices and, over all the spectra, for a change of channel", "least_change_taken_as_resolved": "0.45 eV"}, "hole barrier": {"bar": "missed, with an error of 0.23 eV in a change of contact in spectra, against 0.20 for predicting no change, though it met the bar in devices and, over all the spectra, for a change of channel", "least_change_taken_as_resolved": "0.45 eV"}}, "failed": {"a barrier's change between two contacts, against spectra": "an error in a change of 0.23 eV, against a bar of 0.40 and 0.20 for predicting no change, though it beat that against devices"}}, "limits": "This is an ideal, clean and static contact to an undoped sheet, unlike a metal that is evaporated straight onto one. The free sheet's edges are moved rigidly, which leaves out the contact's screening of the gap and the mixing of their states. Barriers read from transistors can be far lower. Only pure Fe, Co and Ni have spin, and no charge density wave is looked for, though a contact's free top layer can relax into one. The sheet can shift one thin slab's work function by up to about 0.3 eV.", "caution": "Some of these results are doubtful; see the notes after them.", "definitions": "The electron barrier is the sheet's conduction edge less the Fermi level, and the hole barrier the Fermi level less its valence edge. The spacing is between the two facing planes of atoms. The work of separation parts the two without letting either relax.", "free_sheet": {"structure": "1T", "lattice_A": [3.754, 3.754], "ionisation_energy_eV": 5.908, "electron_affinity_eV": 4.772}, "values": {"electron_barrier_eV": 0.224, "hole_barrier_eV": 0.913, "work_function_of_slab_underside_eV": 4.219, "vacuum_level_change_on_adding_sheet_eV": 0.586, "rigid_work_of_separation_J_per_m2": 1.905, "spacing_between_outer_planes_A": 2.378}, "cells": [{"contact_thickness": "6 planes", "contact_strains": [0.0285, -0.0103], "area_A2": 61.04, "weight": 0.5, "values": {"electron_barrier_eV": 0.238, "hole_barrier_eV": 0.898, "work_function_of_slab_underside_eV": 4.223, "vacuum_level_change_on_adding_sheet_eV": 0.594, "rigid_work_of_separation_J_per_m2": 1.959, "spacing_between_outer_planes_A": 2.352}, "largest_force_eV_per_A": 0.036, "structure_from_learned_potential": {"cell_A": [[-0.0, 6.503, 0.0], [-9.386, -3.251, 0.0], [0.0, 0.0, 27.177]], "symbols": ["Hf", "Se", "Se", "Hf", "Se", "Se", "Hf", "Se", "Se", "Hf", "Se", "Se", "Hf", "Se", "Se", "W", "W", "W", "W", "W", "W", "W", "W", "W", "W", "W", "W", "W", "W", "W", "W", "W", "W", "W", "W", "W", "W", "W", "W", "W", "W", "W", "W", "W", "W", "W", "W", "W", "W", "W", "W"], "positions_A": [[-14.395, 2.353, 18.683], [-14.348, 4.535, 20.177], [-12.495, 3.416, 17.092], [-10.586, 2.355, 18.676], [-10.642, 4.535, 20.175], [-8.706, 3.441, 17.044], [-12.498, 5.622, 18.598], [-12.49, 7.763, 20.17], [-10.664, 6.735, 16.93], [-6.808, 2.361, 18.622], [-6.902, 4.52, 20.163], [-4.944, 3.482, 16.926], [-8.799, 5.613, 18.624], [-8.699, 7.772, 20.164], [-6.893, 6.688, 17.051], [0.033, 0.0, 14.569], [-3.128, -0.0, 14.557], [-6.289, 0.002, 14.567], [-0.055, 3.264, 14.617], [-3.131, 3.283, 14.71], [-6.206, 3.262, 14.623], [-1.568, 4.869, 13.193], [-4.688, 4.869, 13.194], [-7.819, -1.628, 13.19], [-1.566, 1.635, 13.207], [-4.689, 1.636, 13.209], [-7.821, 1.623, 13.191], [-3.129, 3.252, 11.521], [-6.257, 3.252, 11.521], [0.0, 6.503, 11.521], [-3.129, 0.0, 11.521], [-6.257, 0.0, 11.521], [0.0, 3.252, 11.521], [-4.693, 1.626, 10.04], [-7.822, 1.626, 10.04], [-1.564, 4.877, 10.04], [-4.693, 4.877, 10.04], [-7.822, -1.626, 10.04], [-1.564, 1.626, 10.04], [-6.257, 0.0, 8.357], [0.0, 3.252, 8.357], [-3.129, 3.252, 8.357], [-6.257, 3.252, 8.357], [0.0, 6.503, 8.357], [-3.129, 0.0, 8.357], [-7.822, -1.626, 7.0], [-1.564, 1.626, 7.0], [-4.693, 1.626, 7.0], [-7.822, 1.626, 7.0], [-1.564, 4.877, 7.0], [-4.693, 4.877, 7.0]]}, "structure_after_dft": {"cell_A": [[-0.0, 6.503, 0.0], [-9.386, -3.251, 0.0], [0.0, 0.0, 27.177]], "symbols": ["Hf", "Se", "Se", "Hf", "Se", "Se", "Hf", "Se", "Se", "Hf", "Se", "Se", "Hf", "Se", "Se", "W", "W", "W", "W", "W", "W", "W", "W", "W", "W", "W", "W", "W", "W", "W", "W", "W", "W", "W", "W", "W", "W", "W", "W", "W", "W", "W", "W", "W", "W", "W", "W", "W", "W", "W", "W"], "positions_A": [[-14.396, 2.51, 18.599], [-14.358, 4.65, 20.148], [-12.506, 3.594, 17.038], [-10.612, 2.51, 18.593], [-10.645, 4.649, 20.142], [-8.697, 3.583, 16.989], [-12.505, 5.744, 18.588], [-12.5, 7.92, 20.111], [-10.69, 6.849, 16.892], [-6.822, 2.472, 18.583], [-6.899, 4.65, 20.09], [-4.932, 3.6, 16.896], [-8.798, 5.726, 18.577], [-8.723, 7.9, 20.089], [-6.916, 6.839, 16.994], [0.037, 0.013, 14.569], [-3.128, -0.012, 14.552], [-6.296, 0.012, 14.568], [-0.125, 3.255, 14.607], [-3.134, 3.308, 14.751], [-6.122, 3.256, 14.613], [-1.572, 4.88, 13.174], [-4.685, 4.882, 13.173], [-7.814, -1.625, 13.187], [-1.565, 1.621, 13.189], [-4.692, 1.623, 13.189], [-7.83, 1.627, 13.188], [-3.129, 3.252, 11.541], [-6.257, 3.252, 11.541], [0.0, 6.503, 11.541], [-3.129, 0.0, 11.541], [-6.257, 0.0, 11.541], [0.0, 3.252, 11.541], [-4.693, 1.626, 10.043], [-7.822, 1.626, 10.043], [-1.564, 4.877, 10.043], [-4.693, 4.877, 10.043], [-7.822, -1.626, 10.043], [-1.564, 1.626, 10.043], [-6.257, 0.0, 8.4], [0.0, 3.252, 8.4], [-3.129, 3.252, 8.4], [-6.257, 3.252, 8.4], [0.0, 6.503, 8.4], [-3.129, 0.0, 8.4], [-7.822, -1.626, 7.038], [-1.564, 1.626, 7.038], [-4.693, 1.626, 7.038], [-7.822, 1.626, 7.038], [-1.564, 4.877, 7.038], [-4.693, 4.877, 7.038]]}}, {"contact_thickness": "7 planes", "contact_strains": [0.0285, -0.0103], "area_A2": 61.04, "weight": 0.5, "values": {"electron_barrier_eV": 0.209, "hole_barrier_eV": 0.927, "work_function_of_slab_underside_eV": 4.215, "vacuum_level_change_on_adding_sheet_eV": 0.578, "rigid_work_of_separation_J_per_m2": 1.851, "spacing_between_outer_planes_A": 2.405}, "largest_force_eV_per_A": 0.032, "structure_from_learned_potential": {"cell_A": [[-0.0, 6.503, 0.0], [-9.386, -3.251, 0.0], [0.0, 0.0, 28.749]], "symbols": ["Hf", "Se", "Se", "Hf", "Se", "Se", "Hf", "Se", "Se", "Hf", "Se", "Se", "Hf", "Se", "Se", "W", "W", "W", "W", "W", "W", "W", "W", "W", "W", "W", "W", "W", "W", "W", "W", "W", "W", "W", "W", "W", "W", "W", "W", "W", "W", "W", "W", "W", "W", "W", "W", "W", "W", "W", "W", "W", "W", "W", "W", "W", "W"], "positions_A": [[-13.725, 2.368, 20.24], [-13.777, 4.544, 21.744], [-11.838, 3.451, 18.613], [-9.945, 2.37, 20.194], [-10.04, 4.53, 21.734], [-8.079, 3.494, 18.497], [-11.936, 5.623, 20.19], [-11.84, 7.783, 21.73], [-10.032, 6.699, 18.62], [-6.247, 2.382, 20.169], [-6.239, 4.524, 21.74], [-4.417, 3.494, 18.494], [-8.148, 5.616, 20.255], [-8.097, 7.798, 21.749], [-6.251, 6.68, 18.661], [0.057, 0.011, 16.195], [-3.096, -0.0, 16.142], [-6.257, -0.003, 16.13], [-0.032, 3.254, 16.141], [-3.187, 3.264, 16.19], [-6.259, 3.287, 16.289], [-1.564, 4.875, 14.747], [-4.696, 4.869, 14.746], [-7.816, -1.634, 14.747], [-1.562, 1.624, 14.746], [-4.694, 1.636, 14.761], [-7.817, 1.636, 14.763], [-3.129, 3.252, 13.119], [-6.257, 3.252, 13.119], [0.0, 6.503, 13.119], [-3.129, 0.0, 13.119], [-6.257, 0.0, 13.119], [0.0, 3.252, 13.119], [-4.693, 1.626, 11.569], [-7.822, 1.626, 11.569], [-1.564, 4.877, 11.569], [-4.693, 4.877, 11.569], [-7.822, -1.626, 11.569], [-1.564, 1.626, 11.569], [-6.257, 0.0, 10.02], [0.0, 3.252, 10.02], [-3.129, 3.252, 10.02], [-6.257, 3.252, 10.02], [0.0, 6.503, 10.02], [-3.129, 0.0, 10.02], [-7.822, -1.626, 8.376], [-1.564, 1.626, 8.376], [-4.693, 1.626, 8.376], [-7.822, 1.626, 8.376], [-1.564, 4.877, 8.376], [-4.693, 4.877, 8.376], [0.0, 6.503, 7.0], [-3.129, 0.0, 7.0], [-6.257, 0.0, 7.0], [0.0, 3.252, 7.0], [-3.129, 3.252, 7.0], [-6.257, 3.252, 7.0]]}, "structure_after_dft": {"cell_A": [[-0.0, 6.503, 0.0], [-9.386, -3.251, 0.0], [0.0, 0.0, 28.749]], "symbols": ["Hf", "Se", "Se", "Hf", "Se", "Se", "Hf", "Se", "Se", "Hf", "Se", "Se", "Hf", "Se", "Se", "W", "W", "W", "W", "W", "W", "W", "W", "W", "W", "W", "W", "W", "W", "W", "W", "W", "W", "W", "W", "W", "W", "W", "W", "W", "W", "W", "W", "W", "W", "W", "W", "W", "W", "W", "W", "W", "W", "W", "W", "W", "W"], "positions_A": [[-13.62, 2.366, 20.165], [-13.68, 4.516, 21.741], [-11.727, 3.487, 18.567], [-9.886, 2.376, 20.219], [-9.944, 4.543, 21.753], [-7.995, 3.515, 18.562], [-11.838, 5.615, 20.207], [-11.766, 7.79, 21.724], [-9.901, 6.713, 18.673], [-6.122, 2.38, 20.194], [-6.11, 4.542, 21.739], [-4.296, 3.464, 18.49], [-8.032, 5.645, 20.313], [-8.006, 7.825, 21.781], [-6.188, 6.707, 18.665], [0.197, -0.073, 16.21], [-3.28, 0.06, 16.172], [-6.069, -0.067, 16.153], [-0.195, 3.353, 16.156], [-3.023, 3.187, 16.18], [-6.464, 3.32, 16.25], [-1.588, 4.902, 14.707], [-4.684, 4.844, 14.701], [-7.823, -1.611, 14.716], [-1.562, 1.607, 14.712], [-4.697, 1.658, 14.711], [-7.817, 1.611, 14.716], [-3.129, 3.252, 13.118], [-6.257, 3.252, 13.118], [0.0, 6.503, 13.118], [-3.129, 0.0, 13.118], [-6.257, 0.0, 13.118], [0.0, 3.252, 13.118], [-4.693, 1.626, 11.558], [-7.822, 1.626, 11.558], [-1.564, 4.877, 11.558], [-4.693, 4.877, 11.558], [-7.822, -1.626, 11.558], [-1.564, 1.626, 11.558], [-6.257, 0.0, 10.006], [0.0, 3.252, 10.006], [-3.129, 3.252, 10.006], [-6.257, 3.252, 10.006], [0.0, 6.503, 10.006], [-3.129, 0.0, 10.006], [-7.822, -1.626, 8.392], [-1.564, 1.626, 8.392], [-4.693, 1.626, 8.392], [-7.822, 1.626, 8.392], [-1.564, 4.877, 8.392], [-4.693, 4.877, 8.392], [0.0, 6.503, 7.014], [-3.129, 0.0, 7.014], [-6.257, 0.0, 7.014], [0.0, 3.252, 7.014], [-3.129, 3.252, 7.014], [-6.257, 3.252, 7.014]]}}], "notes_on_the_results": {"notes": ["in the slab's own method the sheet's conduction edge lies at +0.05 eV from the Fermi level, so with 0.1 eV of smearing electrons enter that band and hold the Fermi level there; the electron barrier uses HSE06's edge with its spin–orbit shift, which lies at +0.17 eV from that one", "the sheet is chemically bound, by over 1 J/m², so mixed states may lie in its gap, and the barriers only say where the free sheet's edges would lie"]}, "run_times": ["starting structure from the learned potential PET-MAD, 2 runs (51 to 57 atoms): 44 to 45 s each on 16 vCPUs (AMD EPYC).", "r²SCAN+rVV10 relaxation in our DFT code, 2 runs (51 to 57 atoms): 732 to 1,563 s each on 16 vCPUs (Intel Xeon).", "r²SCAN+rVV10 single point in our DFT code, 2 runs (51 to 57 atoms): 122 to 140 s each on 16 vCPUs (AMD EPYC).", "r²SCAN+rVV10 single points on the whole and its two parts in our DFT code, 2 runs (51 to 57 atoms): 116 to 237 s each on 16 vCPUs (AMD EPYC, Intel Xeon)."]}